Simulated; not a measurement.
{"formula": "Rb2Bi2(SeO3)3F2", "space_group": "Cm", "property": "band gap", "method": {"name": "HSE06, without phonons or spin–orbit coupling, but for the values that name the coupling", "program": "dft", "known_error": "In our tests on 56 compounds of Tl, Pb or Bi, HSE06 without spin–orbit coupling missed the measured gap by 0.5 eV on average, and was usually too wide."}, "notes": ["The change that spin–orbit coupling makes to the gap is from HSE06 made self-consistent with it.", "In our tests on 16 gaps under 4 eV, HSE06 with the coupling was 0.2 eV narrower than measured on average, and it can be 1 eV narrower in an ionic crystal.", "Coordinates of k are in the reciprocal axes of the conventional cell."], "structure": {"cell": {"a": 13.189, "b": 5.971, "c": 7.719, "beta": 92.91}, "sites": [["Rb", "2a", 0, 0, 0], ["Rb", "2a", 0.4246, 0, 0.3419], ["Bi", "2a", 0.1151, 0, 0.5226], ["Bi", "2a", 0.7115, 0, 0.1821], ["Se", "2a", 0.3088, 0, 0.8973], ["Se", "2a", 0.6117, 0, 0.7498], ["Se", "2a", 0.8432, 0, 0.5623], ["O", "2a", 0.1878, 0, 0.8135], ["O", "2a", 0.5843, 0, 0.9635], ["O", "2a", 0.9415, 0, 0.4246], ["O", "4b", 0.0378, 0.2849, 0.6683], ["O", "4b", 0.2723, 0.2842, 0.4775], ["O", "4b", 0.3092, 0.2237, 0.0357], ["F", "4b", 0.0973, 0.2522, 0.2669]], "relaxed_in": "r²SCAN", "starting_structure": "a measured one from the Crystallography Open Database"}, "values": {"band_gap_eV": 4.53, "gap_type": "indirect, but nearly direct", "valence_top_at": "Γ", "conduction_bottom_at": "zone-boundary point k = (1, 0, 0)", "least_direct_gap_eV": 4.55, "least_direct_gap_at": "zone-boundary point k = (1, 0, 0)", "band_gap_with_spin_orbit_eV": 3.82, "gap_type_with_spin_orbit": "indirect", "least_direct_gap_with_spin_orbit_eV": 3.86}, "ground_state": {"method": "r²SCAN", "program": "dft", "energy_above_hull_meV_per_atom": 0, "band_gap_eV": 3.79, "band_gap_with_spin_orbit_eV": 3.1, "magnetic_order": "none"}, "run_times": {"this_property": ["HSE06 single point with band energies, 2 runs (18 atoms): 37 s (18 k-points, bands at 2 k-points) and 57 s (30 k-points, bands at 6 k-points) on 16 vCPUs (AMD EPYC).", "HSE06+SOC single point with band energies (18 atoms, 18 k-points, bands at 2 k-points): 2.5 min on 32 vCPUs (AMD EPYC).", "Together these used 1.8 vCPU-hours."]}}